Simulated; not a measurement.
{"formula": "SrLaCuTeS2", "space_group": "Cmcm", "property": "spin–orbit splittings at the band edges", "method": {"name": "r²SCAN with spin–orbit coupling", "program": "dft", "known_error": "In our tests on 11 semiconductors with no atom heavier than tellurium, r²SCAN's split-off energies were typically 5% under the measured ones (in Carrier and Wei, arXiv:cond-mat/0403409), while its gaps are usually too narrow, and its spin splittings have had only one test against measurement (Sakano et al., arXiv:1205.3005)."}, "notes": ["The bands, and so the gap, were made self-consistent with spin–orbit coupling, with no atom moved.", "The crystal has an inversion, which with time reversal keeps every level twofold, so no band's spins are split.", "Coordinates of k are in the reciprocal axes of the conventional cell.", "The remaining notes are on the crystal's structure and ground state.", "r²SCAN+rVV10 puts Cu's and Ag's filled d levels too high, so such a compound's gap is typically 0.6 to 1.1 eV too narrow, and can close."], "values": {"r²SCAN_gap_without_the_coupling_eV": 1.26, "r²SCAN_gap_with_the_coupling_eV": 1.22, "valence_top_at": "zone-boundary point k = (0, 1, 0)", "conduction_bottom_at": "zone-boundary point k = (0, 1, 0)", "valence_spin_splitting_meV": 0, "valence_spin_splitting_coefficient_α_eV_Å": 0, "conduction_spin_splitting_meV": 0, "conduction_spin_splitting_coefficient_α_eV_Å": 0}, "structure": {"cell": {"a": 4.138, "b": 13.833, "c": 11.564}, "sites": [["Sr", "4c", 0, 0.2147, 0.25], ["La", "4a", 0, 0, 0], ["Cu", "4c", 0, 0.5202, 0.25], ["Te", "4c", 0, 0.9012, 0.25], ["S", "8f", 0, 0.3767, 0.5912]], "relaxed_in": "r²SCAN+rVV10", "starting_structure": "a calculated one from the Open Quantum Materials Database"}, "ground_state": {"method": "r²SCAN+rVV10", "program": "dft", "energy_above_hull_meV_per_atom": 80, "magnetic_order": "none"}, "notes_on_the_results": {"notes": ["Without the coupling, the valence edge at the zone-boundary point k = (0, 1, 0) has three levels within 282 meV. With it, the second pair of levels there lies 276 meV lower than the first, and the third 338 meV lower. The closest fit to one threefold level has a split-off energy of 145 meV, with the reverse of the coupling's sign in p orbitals. That doesn't count as a value, since the fit misses one of the levels by 15 meV.", "Without the coupling, the conduction edge isn't a threefold level that lies clear of the other bands, so it gets no split-off energy."]}, "run_times": {"this_property": ["r²SCAN single point, 2 runs (12 atoms): 12 s (40 k-points) and 24 s (108 k-points) on 4 vCPUs (AMD EPYC).", "r²SCAN single point with band energies (12 atoms, 40 k-points, bands at 57 k-points): 14 s on 16 vCPUs (AMD EPYC).", "r²SCAN single point with band energies (12 atoms, 40 k-points, bands at 4 k-points): 10 s on 4 vCPUs (AMD EPYC).", "r²SCAN+SOC single point with band energies (12 atoms, 40 k-points, with a search for the band edges over many further k-points): 50 s on 16 vCPUs (AMD EPYC).", "Together these used 20 vCPU-minutes."]}}